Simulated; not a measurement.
{"formula": "Zn2Ti3O8", "space_group": "C2/m", "property": "Seebeck coefficient against doping and temperature", "of": {"carriers": "holes"}, "method": {"name": "Boltzmann equation at a constant relaxation time, on HSE06's bands with spin–orbit coupling, as our own script fitted them to its levels and r²SCAN's", "program": "The DFT code and BoltzTraP2 26.3.1", "known_error": "In our only tests with gaps over 1 eV in r²SCAN, on three oxides and TiCoSb, whose gaps reach 2.2 eV, it fell short of all 14 measured coefficients, typically by a third."}, "notes": ["BoltzTraP2 interpolated the bands from 255 k-points that symmetry leaves distinct, and misses further points near the edges by about 1 meV.", "Each mass is that of one parabolic band with as many holes and the same conductivity or Seebeck coefficient.", "The values without an axis are for grains of all orientations side by side. In so low a symmetry the axes are the conductivity's principal ones, which are found anew at each doping and temperature.", "While one sign of carrier conducts, the coefficient depends on how the relaxation time changes with energy, and not on its length. The second set of values has scattering in proportion to the density of states, which in doped crystals missed measurements by more, nearly always falling short, and sometimes had the wrong sign.", "Doping only moves the Fermi level in the static crystal's bands, which is crude at 10²¹ per cm³. Phonon drag and polarons are left out, and whether the crystal can be so doped or so heated isn't calculated.", "The remaining notes are on the crystal's structure and ground state.", "The gap in r²SCAN is typically 20 to 30% too narrow, by our tests."], "caution": "Some of these results are doubtful; see the notes after them.", "values": {"net_doping_per_cm3": [1e+18, 1e+19, 1e+20, 1e+21], "seebeck_coefficient_microvolt_per_K": {"300 K": [672, 474, 283, 129], "600 K": [768, 570, 373, 182], "900 K": [807, 609, 411, 214]}, "seebeck_coefficient_with_scattering_by_density_of_states_microvolt_per_K": {"300 K": [582, 385, 195, 65], "600 K": [698, 500, 305, 132], "900 K": [756, 558, 361, 172]}, "seebeck_coefficient_by_axis_microvolt_per_K": {"best conducting": {"300 K": [679, 481, 290, 131], "600 K": [767, 569, 371, 178], "900 K": [799, 600, 402, 204]}, "second": {"300 K": [673, 476, 285, 133], "600 K": [776, 578, 381, 192], "900 K": [814, 616, 418, 221]}, "third": {"300 K": [640, 442, 250, 100], "600 K": [752, 554, 358, 179], "900 K": [831, 633, 436, 251]}}, "conductivity_over_relaxation_time_1e18_per_ohm_m_s": {"300 K": [0.014, 0.14, 1.3, 11], "600 K": [0.01, 0.1, 1.0, 9.5], "900 K": [0.0083, 0.083, 0.83, 7.7]}, "conductivity_over_relaxation_time_by_axis_1e18_per_ohm_m_s": {"best conducting": {"300 K": [0.023, 0.23, 2.3, 20], "600 K": [0.018, 0.18, 1.8, 16], "900 K": [0.014, 0.14, 1.4, 13]}, "second": {"300 K": [0.013, 0.13, 1.2, 11], "600 K": [0.01, 0.1, 1.0, 9.3], "900 K": [0.0083, 0.083, 0.83, 7.8]}, "third": {"300 K": [0.0052, 0.051, 0.48, 3.2], "600 K": [0.0031, 0.031, 0.31, 2.6], "900 K": [0.0025, 0.025, 0.25, 2.3]}}, "fermi_level_below_the_valence_band_top_eV": {"300 K": [-0.13, -0.07, -0.01, 0.08], "600 K": [-0.34, -0.22, -0.1, 0.04], "900 K": [-0.56, -0.38, -0.2, -0.01]}, "conductivity_mass_in_electron_masses": {"300 K": [2.1, 2.1, 2.1, 2.5], "600 K": [2.7, 2.7, 2.7, 3.0], "900 K": [3.4, 3.4, 3.4, 3.7]}, "seebeck_mass_in_electron_masses": {"300 K": [4.0, 4.0, 4.1, 5.0], "600 K": [4.2, 4.2, 4.2, 4.1], "900 K": [3.8, 3.8, 3.8, 3.6]}, "highest_power_factor_over_relaxation_time_1e10_W_per_m_K2_s": {"300 K": 19, "600 K": 31, "900 K": 35}, "doping_at_that_power_factor_per_cm3": {"300 K": 1e+21, "600 K": 1e+21, "900 K": 1e+21}, "seebeck_coefficient_at_that_power_factor_microvolt_per_K": {"300 K": 129, "600 K": 182, "900 K": 214}, "gap_of_these_bands_eV": 3.93}, "structure": {"cell": {"a": 11.448, "b": 5.997, "c": 5.074, "beta": 124.07}, "sites": [["Zn", "4i", 0.3157, 0, 0.7854], ["Ti", "2a", 0, 0, 0], ["Ti", "4h", 0, 0.2661, 0.5], ["O", "4i", 0.1112, 0, 0.4728], ["O", "4i", 0.3898, 0, 0.5052], ["O", "8j", 0.1062, 0.2319, 0.9551]], "relaxed_in": "r²SCAN", "starting_structure": "a calculated one from the Materials Project"}, "ground_state": {"method": "r²SCAN", "program": "dft", "energy_above_hull_meV_per_atom": 47, "magnetic_order": "none"}, "notes_on_the_results": {"notes": ["The bands are r²SCAN's, corrected by a fit to HSE06's own levels at 43 k-points. Near the edges the fit misses a point that is left out of it by about 4 meV, on average.", "The bands have a gap of 3.93 eV, against a gap of 2.72 eV in r²SCAN with spin–orbit coupling.", "Within 0.3 eV of their top, the valence bands have maxima at a point near k = (0, 0.4, 0) (2 valleys) and at Γ (one valley, 0.28 eV lower). Here k is in the reciprocal axes of the conventional cell. Valleys with a barrier of under 15 meV between them count as one.", "The highest power factor is sought among the dopings of 10¹⁷ to 10²¹ per cm³ that give the coefficient the carriers' own sign, and leave the Fermi level within 0.5 eV of the gap. At 300, 600 and 900 K it is still rising at one of those limits.", "The remaining notes are on the crystal's structure and ground state.", "The crystal's relaxation moved far from the starting structure.", "The crystal lies 47 meV per atom above another structure of this formula, one from the Materials Project in space group P4_332."]}, "run_times": {"this_property": ["r²SCAN+SOC single point with band energies, 5 runs (13 atoms, 64 k-points): from 9 s (bands at 4 k-points) to 33 s (bands at 105 k-points) on 16 vCPUs (AMD EPYC), summing to 97 s.", "Gaussian-process model of a hybrid's correction to the bands, 3 runs: 2 s each on 4 vCPUs (AMD EPYC), summing to 6 s.", "HSE06+SOC single point with band energies, 2 runs (13 atoms, 30 k-points, light settings): 49 s (bands at 18 k-points) and 54 s (bands at 13 k-points) on 16 vCPUs (AMD EPYC).", "BoltzTraP2, band interpolation and Boltzmann transport (13 atoms, 11 bands, 255 irreducible k-points): 6 s on 4 vCPUs (AMD EPYC).", "BoltzTraP2, band interpolation and search for valleys (13 atoms, 11 bands, 255 irreducible k-points): 3 s on 4 vCPUs (AMD EPYC).", "Together these used 54 vCPU-minutes."]}}